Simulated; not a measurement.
{"formula": "K2Gd4Cu4S9", "space_group": "C2/m", "property": "refractive index and optical absorption", "method": {"name": "r²SCAN by independent particles, moved to HSE06's gap, without excitons, local fields, phonons or spin–orbit coupling", "program": "dft", "known_error": "We have no test on magnets, and in our tests on 54 other crystals with direct gaps over 1.2 eV, it missed the refractive index measured below the gap by 3% on average."}, "notes": ["In a magnet one shift for all transitions is crude, and those within an ion's own shell, which colour many such crystals, are missing. r²SCAN misplaces the f levels of Gd, so the transitions from or to them are unreliable.", "The onsets share the error of HSE06's gap. In our tests on 80 compounds of Cu or Ag, HSE06 missed the measured gap by 0.35 eV on average, and was usually too narrow.", "Coordinates of k are in the reciprocal axes of the conventional cell.", "The remaining notes are on the crystal's structure and ground state.", "r²SCAN can choose the wrong magnetic order, or give one to a crystal that really has none."], "caution": "Some of these results are doubtful; see the notes after them.", "structure": {"cell": {"a": 13.771, "b": 3.967, "c": 16, "beta": 109.73}, "sites": [["K", "4i", 0.0272, 0, 0.7687], ["Gd", "4i", 0.234, 0, 0.6047], ["Gd", "4i", 0.345, 0, 0.9463], ["Cu", "4i", 0.2465, 0, 0.2281], ["Cu", "4i", 0.4325, 0, 0.5397], ["S", "2a", 0, 0, 0], ["S", "4i", 0.1347, 0, 0.4249], ["S", "4i", 0.3016, 0, 0.1052], ["S", "4i", 0.3476, 0, 0.7788], ["S", "4i", 0.3908, 0, 0.3733]], "relaxed_in": "r²SCAN", "starting_structure": "a guess, made by putting other elements into another crystal's structure, and relaxing or resizing it with learned potentials"}, "values": {"refractive_index_at_long_wavelengths": 2.5, "electronic_permittivity": 6.25, "refractive_index_at_589_nm": 2.72, "refractive_index_at_589_nm_by_polarisation": {"at 13° from a": 2.65, "along b": 2.7, "at 33° from c": 2.81}, "birefringence_at_long_wavelengths": 0.114, "birefringence_at_589_nm": 0.163, "abbe_number": null, "onset_of_direct_absorption_at_1_per_μm_eV": 2.68, "onset_above_band_gap_eV": 0.95, "onset_of_direct_absorption_at_10_per_μm_eV": 3.08, "direct_absorption_at_589_nm_per_μm": 0.42, "efficiency_of_an_ideal_solar_cell_0.5_μm_thick_by_direct_absorption_percent": 10.2}, "ground_state": {"method": "r²SCAN", "program": "dft", "energy_above_hull_meV_per_atom": 7, "magnetic_order": "antiferromagnetic"}, "notes_on_the_results": {"notes": ["Every transition is moved up by 0.78 eV, which makes the least direct gap 1.97 eV, as in HSE06. The band gap in HSE06 is 1.73 eV, and without phonons nothing is absorbed between the two.", "The transition across r²SCAN's least direct gap, at the zone-boundary point k = (1, 0, 0), is forbidden or nearly so: its Kane energy 2|p|²/m is under 0.01 eV. The first transition at that point whose mean Kane energy is 1 eV or more lies 1.55 eV higher.", "Direct absorption that is under 1 per μm, but can still matter in a thick piece, begins at the least direct gap of 1.97 eV.", "Some polarisation reaches 1 per μm at 2.05 eV, but from 2.38 to 2.66 eV none does, and only at 2.83 eV do they all. The first polarisation lies at 45° from a and the last at 3° from c, 68° apart. In between, the strongest absorption falls back to 0.58 per μm, at 2.64 eV.", "Up to 9 eV, the mean ε₂, smoothed by 0.1 eV, has a peak of 6.8 at 4.3 eV.", "Light of 589 nm lies above the direct gap, so the index there is the real part of a complex one, which we haven't tested and which can change fast with the wavelength. The mean index rises by 0.2056 from 656 to 486 nm, for an Abbe number of 8.4, which doesn't count, since the crystal absorbs at or near those wavelengths.", "Sunlight (AM1.5G) offers 21.6 mA/cm² above the band gap of 1.73 eV, of which a film 500 nm thick on a mirror, with no reflection at its front, absorbs 7.8 by direct transitions. With only the radiative loss of a perfect absorber with that gap, a film's efficiency would be 10.2%.", "A weaker band lies below the main absorption, and the onset at 1 per μm may be either's.", "The remaining notes are on the crystal's structure and ground state.", "At its size, the gap in r²SCAN is typically 20 to 40% too narrow, by our tests, and can be under half the real one."]}, "run_times": {"this_property": ["HSE06 single point with band energies (19 atoms, 24 k-points, bands at 3 k-points, spin-polarised): 3.0 min on 16 vCPUs (Intel Xeon).", "r²SCAN single point with independent-particle optics (19 atoms, 120 k-points, 60-point k-mesh for the optics, 236 bands, k·p interpolation between the k-points, spin-polarised): 4.3 min on 16 vCPUs (Intel Xeon).", "r²SCAN single point with independent-particle optics (19 atoms, 120 k-points, 1 k-point for the optics, 76 empty bands, spin-polarised): 3.8 min on 16 vCPUs (Intel Xeon).", "Together these used 3.0 vCPU-hours."]}}